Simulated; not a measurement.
{"formula": "GaTaO4", "space_group": "P2/c", "property": "barrier to an ion's migration", "of": {"ion": "O", "charge": -2, "mechanism": "vacancy", "path": "the easiest"}, "method": {"name": "r²SCAN in a supercell, on paths from nudged elastic bands in the learned potential PET-OMat", "program": "The DFT code, with UPET 0.3.1 and ASE 3.30 for the paths", "known_error": "For doubly charged ions in crystals without moments we have compared only four barriers with measurements, which plain r²SCAN missed by 0.1 to 0.3 eV, three of them too low."}, "notes": ["The barrier is the least energy, above the lowest form of one isolated vacancy, at which the hops that were found join into an endless path. The energy to make the vacancy, its binding to other defects, and zero-point motion are left out.", "The potential's own values come from structures that the learned potential PET-OMat relaxed and DFT didn't. The potential was trained on PBE, and has no notion of charge.", "Within one search, any second potential only recalculates the energies, with no atom moved, and its figures aren't given here.", "An element's sites are numbered in the order in which the structure lists them.", "The search follows a limited number of forms and hops, and can miss a lower path.", "Fixed settings of the search for hops, unless a run says otherwise: BFGS relaxes the defect's forms to 0.015 eV/Å or for 150 steps, whichever comes first. A band starts with 5 to 9 images between its ends, and has springs of 1 eV/Å² and the improved tangent. FIRE moves it to 0.3 eV/Å or for 25 steps, and then, with its top image climbing and looser limits for the others, to 0.04 eV/Å or for 80 steps. A band that passes a resting place is split there. A top image that hasn't settled is then moved on its own, by BFGS. A hop is given up if its ends relax to other places, if over 0.12 eV/Å is left on its top image, or if an atom jumps over 2.2 Å between images. In a larger cell BFGS relaxes each form and saddle to 0.01 eV/Å or for 110 steps, with a saddle kept from moving along its band. Any band still running 120 minutes into the search is stopped, and so is any relaxation at 180 minutes.", "Fixed settings of DFT's correction of a hop: it takes up to 10 quasi-Newton steps, which start from the potential's force constants and move no atom over 0.2 Å. They end once the next is predicted to change the energy by under 0.02 eV, or 0.06 after the last that is allowed, and that change is added. A saddle whose first forces reach 0.15 eV/Å (rms) is also tested by a step off it, if any step is left.", "The values leave out spin–orbit coupling.", "The remaining notes are on the crystal's structure and ground state.", "In a wide-gap oxide of Ti, V, Nb, Ta, Mo or W, the gap in r²SCAN is typically 0 to 15% below the measured edge of absorption, by our tests."], "caution": "Some of these results are doubtful; see the notes after them.", "values": {"barrier_eV": 1.31, "path_crosses_the_crystal": "along c", "hops_calculated_in_DFT": [{"between": "O2 and O2", "length_Å": 2.57, "saddle_above_the_lowest_form_eV": 0.51}, {"between": "O1 and O1", "length_Å": 2.9, "saddle_above_the_lowest_form_eV": 1.28}, {"between": "O1 and O1", "length_Å": 2.79, "direction": "along ⟨012⟩", "saddle_above_the_lowest_form_eV": 1.31}, {"between": "O1 and O2", "length_Å": 2.79, "direction": "in the ab plane", "saddle_above_the_lowest_form_eV": 1.6}, {"between": "O2 and O2", "length_Å": 2.79, "direction": "along ⟨012⟩", "saddle_above_the_lowest_form_eV": 1.67}, {"between": "O1 and O2", "length_Å": 2.92, "saddle_above_the_lowest_form_eV": 1.67}, {"between": "O2 and O2", "length_Å": 2.7, "direction": "in the ac plane", "saddle_above_the_lowest_form_eV": 1.77}, {"between": "O1 and O2", "length_Å": 2.86, "saddle_above_the_lowest_form_eV": 1.8}, {"between": "O1 and O1", "length_Å": 2.69, "direction": "in the ac plane", "saddle_above_the_lowest_form_eV": 1.82}, {"between": "O1 and O2", "length_Å": 2.79, "direction": "in the ab plane", "saddle_above_the_lowest_form_eV": 1.9}, {"between": "O1 and O1", "length_Å": 2.59, "saddle_above_the_lowest_form_eV": 1.92}, {"between": "O1 and O1", "length_Å": 3.03, "direction": "in the ac plane", "saddle_above_the_lowest_form_eV": 1.93}, {"between": "O1 and O2", "length_Å": 2.87, "saddle_above_the_lowest_form_eV": 2.15}, {"between": "O1 and O2", "length_Å": 2.91, "saddle_above_the_lowest_form_eV": 2.18}], "energy_above_the_lowest_form_eV": {"O1": 0.0, "O2": 0.2}, "neighbours_of_the_moving_ion": {"at_the_limiting_saddle": "1 Ga at 1.88 Å and 1 Ta at 2.07 Å", "nearest_other_atom_there": "Ga at 2.35 Å", "nearest_Ga_there_had_they_not_moved": "1.74 Å", "nearest_Ga_when_it_is_on_its_lattice_site": "2 at 1.97 to 2.04 Å"}, "by_the_learned_potential_alone": {"barrier_without_size_correction_eV": 1.86, "energies_along_the_limiting_hop_without_size_correction_eV": [0.29, 0.73, 1.3, 1.86, 1.37, 0.54, 0.29], "limiting_hop_bows_by_Å": 0.2}}, "structure": {"cell": {"a": 4.595, "b": 5.574, "c": 4.966, "beta": 90.53}, "sites": [["Ga", "2e", 0, 0.1617, 0.25], ["Ta", "2f", 0.5, 0.6797, 0.25], ["O", "4g", 0.229, 0.1139, 0.9206], ["O", "4g", 0.2718, 0.386, 0.4194]], "relaxed_in": "r²SCAN", "starting_structure": "a calculated one from the Materials Cloud three-dimensional crystals database, as copied in the data set Massive Atomic Diversity"}, "ground_state": {"method": "r²SCAN", "program": "dft", "energy_above_hull_meV_per_atom": 0, "magnetic_order": "none"}, "notes_on_the_results": {"notes": ["The supercell has 48 atoms and repeats every 8.7 Å, with the crystal's lattice held. The vacancy is made by removing O²⁻, against a uniform background charge, so no polaron goes with it. PET-MAD was tried first, but didn't reach the saddle of a hop that might decide the barrier.", "As the potential relaxes it in this supercell, without DFT, the vacancy is lowest at O2. It is 0.29 eV higher at O1. As DFT relaxed O2, an atom moved 1.0 Å, so its energy may be another form's. As DFT relaxed O1, an atom moved 0.9 Å, so its energy may be another form's.", "The barrier isn't corrected for the strain between the defect and its periodic copies, which is often worth 0.1 eV. The potential's correction, from a cell of 288 atoms (14.9 Å), wasn't applied, since the potential is too far from r²SCAN here. By a sum over point charges, the charge's interaction with its copies makes the barrier too high by about 0.8 eV divided by the static permittivity, which wasn't calculated.", "On the potential's vacancy and saddle, r²SCAN found forces of 1.03 eV/Å (rms). Relaxing them in r²SCAN moved atoms by up to 0.90 Å. That took 8 steps for the vacancy and 5 steps for the saddle.", "Joining hops into one network in all three directions takes 1.83 eV, by a calculation that rests partly on structures which only the potential PET-MAD relaxed."]}, "run_times": {"this_property": ["The learned potential PET-MAD, relaxations and nudged elastic bands for a vacancy's hops (47 atoms, at least 14 paths, minima and saddles relaxed again with 287 atoms): 29 min on 16 vCPUs (AMD EPYC).", "The learned potential PET-OMat, relaxations and nudged elastic bands for a vacancy's hops (47 atoms, at least 15 paths, minima and saddles relaxed again with 287 atoms): 27 min on 16 vCPUs (AMD EPYC).", "The learned potential PET-OMat, finite-difference Hessian to precondition DFT's steps, 16 runs (47 atoms): 21 to 27 s each on 4 vCPUs (AMD EPYC), summing to 6.4 min.", "r²SCAN single point, 107 runs (47 atoms, 1 k-point, charged cell): 6 to 12 s each on 4 vCPUs (AMD EPYC), summing to 16 min.", "Together these used 16 vCPU-hours."]}}